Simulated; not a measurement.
{"formula": "SrNpZrO6", "space_group": "P-31c", "property": "orbital make-up of the electronic states", "method": {"name": "r²SCAN+U (U = 1 eV on Np), with Löwdin's projections of the states", "program": "dft", "known_error": "We haven't tested it with a U on an f shell, and without a U another choice of orbitals often changes a share by 10 to 60% of itself, and typically moves a centre by 0.1 eV, or by 0.3 for an early metal's d and 0.7 for a metal's p."}, "notes": ["The DFT code projects the states on free atoms' orbitals, made orthogonal by Löwdin's method, and our own script averages over energy, so counts and shares are approximate.", "A shell's centre is the mean energy of the middle 80% of its filled states, over all its element's atoms, and its marks are the means around their 10% and 90% points. Its count includes its share of the bonds, so a formally empty shell has one too.", "What a shell has below the lowest energy that is counted, as in the 2s bands of N, O and F, is left out, so its count can be short.", "Energies are from the valence-band top, and states are counted down to −12 eV. A shell may have gaps between its marks, so its centre is a mean and needn't be a level. Weight in a distant band can pull a mark far out, and the centre too.", "The U lowers the filled states of the shell that it acts on and raises the empty ones, so these figures depend on its size.", "In reality the 5f states of Np are much changed by spin–orbit coupling and by correlation, which are left out, so their figures are only a rough guide.", "The shares of the highest filled and the lowest empty state are means over any states that are degenerate with them. Those within 0.3 eV can differ, since a flatter band nearby can outweigh that state.", "The rest of the states lies in shells that aren't named, such as most elements' outer s, or in no orbital, as between the atoms. Most metals' empty p shells aren't projected on, so their neighbours' counts and shares take in part of that weight.", "The empty d shell of Sr is projected on for the shares, and not for the counts.", "The d shells of Sr and Np are wide enough to take in part of the neighbours' states, so their weight in the filled states can be too high.", "The remaining notes are on the crystal's structure and ground state.", "The ground state's moments on neptunium are the spins alone, without the orbital moments that spin–orbit coupling brings. The real moments on neptunium, and their order, may be quite different, or they may vanish.", "With spin–orbit coupling a gap in r²SCAN+U is usually too narrow, so it needn't be nearer the real one than the gap without.", "r²SCAN+U can choose the wrong magnetic order, or give one to a crystal that really has none."], "caution": "The crystal's structure or ground state is in some doubt; see the notes after the results.", "values": {"filled_shells": {"Np 6d": {"electrons_per_atom": 1.6, "centre_eV": -3.28, "lower_mark_eV": -3.9, "upper_mark_eV": -2.0}, "Np 5f": {"electrons_per_atom": 3.5, "centre_eV": -1.42, "lower_mark_eV": -2.8, "upper_mark_eV": -0.1}, "Zr 4d": {"electrons_per_atom": 1.7, "centre_eV": -2.91, "lower_mark_eV": -3.8, "upper_mark_eV": -1.3}, "O 2p": {"electrons_per_atom": 4.7, "centre_eV": -2.1, "lower_mark_eV": -3.6, "upper_mark_eV": -0.7}}, "shares_within_0.3_eV_of_the_valence_band_top_percent": {"Np 5f": 76, "O 2p": 22, "the rest": 1}, "shares_within_0.3_eV_of_the_conduction_band_bottom_percent": {"Np 5f": 83, "O 2p": 11, "Zr 4d": 3, "Sr 4d": 1, "the rest": 2}, "shares_of_the_highest_filled_state_percent": {"Np 5f": 50, "O 2p": 48, "the rest": 2}, "shares_of_the_lowest_empty_state_percent": {"Np 5f": 81, "Zr 4d": 9, "O 2p": 7, "Sr 4d": 1, "Np 6d": 1, "the rest": 2}, "other_spins_edge_below_the_valence_band_top_eV": 0.3, "other_spins_edge_above_the_conduction_band_bottom_eV": 0.12, "top_and_bottom_have_opposite_spins": false}, "structure": {"cell": {"a": 5.635, "c": 10.292}, "sites": [["Sr", "2b", 0, 0, 0], ["Np", "2c", "1/3", "2/3", 0.25], ["Zr", "2d", "2/3", "1/3", 0.25], ["O", "12i", 0.0052, 0.3733, 0.1446]], "relaxed_in": "r²SCAN+U (U = 1 eV on Np)", "starting_structure": "a calculated one from the Alexandria database"}, "ground_state": {"method": "r²SCAN+U", "program": "dft", "energy_above_hull_meV_per_atom": 86, "magnetic_order": "ferromagnetic", "kind_of_order_is_decided_in_this_method": false}, "notes_on_the_results": {"notes": ["The remaining notes are on the crystal's structure and ground state.", "The magnetic order is undecided, since the lowest states are too close to rank with confidence.", "The gap depends on the order: in r²SCAN+U and on the same k-points, another state, with opposed spins and no net moment, has a gap that is 0.09 eV wider.", "The electrons with a U may settle in several states, and this is the lowest that a search found in this cell."]}, "run_times": {"this_property": ["r²SCAN+U single point with density of states, 2 runs (18 atoms, 75 k-points, 864-point k-mesh for the density of states, spin-polarised): 60 s each on 16 vCPUs (Intel Xeon).", "Of these, the runs added for the analysis of the shells (methods run: r²SCAN+U) used 16 vCPU-minutes.", "Of these, the runs added for the analysis of the band edges (methods run: r²SCAN+U) used 16 vCPU-minutes.", "A calculation may also rest on runs that weren't added for it."]}}